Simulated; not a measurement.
{"material": "amorphous SiO₂/largely crystalline HfO₂ with an oxide layer of 50% Dy and 50% Nd", "family": "dipole layers between amorphous silica and largely crystalline hafnia", "design": {"dopant": "Dy", "codopant": "Nd", "share": 50}, "added_cations_1e14_per_cm2": {"Dy": 3.63, "Nd": 3.63}, "method": "Learned potentials made this structure. NEP89 quenched the two films, and PET-MAD relaxed them, and then, with every mass set to 25 u, melted the middle of the stack at 5000 K, held it at 3200 K for 4.5 ps, cooled it to 1400 K in 9 ps and then to 100 K, and relaxed it. r²SCAN in our DFT code at 500 eV (PAW, Γ point, dipole correction) then relaxed it for up to 12 steps, towards 0.12 eV/Å. Atoms tagged 0 stayed where the potentials put them, and those tagged 2 moved as one body. The undoped stacks' and crystalline oxides' values were calculated beforehand in our DFT code, with the same PAW files. A threshold shift is the vacuum step of a blank, which is the same stack with a layer of HfO₂, less this stack's. The learned potential is poor for open 4f shells, so it melted Y in place of Dy, and only the DFT relaxation tells the two apart. There Dy is trivalent, with its 4f electrons held in the core, so their levels are left out of the gap. The learned potential is poor for open 4f shells, so it melted La in place of Nd, and only the DFT relaxation tells the two apart. There Nd is trivalent, with its 4f electrons held in the core, so their levels are left out of the gap.", "check_against_measurements": "This method missed its check: for six elements, differences between mean shifts were 0.32 V off, where 0.25 was allowed and predicting no change gives 0.44. That supports a large change's direction, and not its size. The other quantities are unchecked. Measured with Dy alone, in other stacks: about −0.25 V from a 1 nm cap, of which an unknown share reached the interface (Van Elshocht et al., Journal of Vacuum Science and Technology B 27, 209, 2009). No measured shift was compared for Nd.", "limits": "There is no silicon channel, gate metal or fixed charge, and the layer was put at the interface by hand. The potentials have no explicit long-range electrostatics. PET-MAD's energies favour large dipoles more than r²SCAN's do, so it probably exaggerates differences between layers. The slab's free faces can set its gap. The melt's height is fixed by an assumed volume for each oxide, which the added thickness mostly repeats.", "note": "This is one small glass. Its step scatters from glass to glass by 0.6 to 1.2 V, depending on the layer, so only the mean of many is a prediction. A state's shares are as our DFT code divides it among the atoms, and another division would give other shares.", "caution": "Some of these results are doubtful; see the notes after them.", "zero_of_the_shifts": "The blank only adds HfO₂ to HfO₂, which should shift nothing, yet its vacuum step lies 0.26 ± 0.05 V from that of the stack with no layer, for an unknown cause. So the zero of these shifts is unsure by about that much, and those from the blank were mostly more negative than the measured ones.", "threshold_shift_of_all_cells_V": {"mean": -0.592, "standard_error": 0.069, "cells": 128, "mean_from_the_stack_with_no_layer": -0.327}, "r2SCAN": {"vacuum_step_hafnia_less_silica_eV": -1.037, "slab_gap_eV": 4.073, "highest_filled_state_shares": {"Si": 0.01, "O": 0.94, "Hf": 0.01, "Nd": 0.01, "Dy": 0.03}, "lowest_empty_state_shares": {"Si": 0.0, "O": 0.43, "Hf": 0.56, "Nd": 0.0, "Dy": 0.0}, "threshold_shift_V": -0.828, "largest_force_left_eV_per_angstrom": 0.064, "dopants": {"Dy": {"effective_coordination_number": 4.82, "oxygen_bond_angstrom": 2.241, "share_of_its_oxygens_on_Si": 0.5, "share_of_its_oxygens_on_Hf": 0.6}, "Nd": {"effective_coordination_number": 5.45, "oxygen_bond_angstrom": 2.418, "share_of_its_oxygens_on_Si": 0.59, "share_of_its_oxygens_on_Hf": 0.36}}, "Si_O_Si_bridges": 40, "oxygens_on_one_Si": 16, "O_O_bonds": 0}, "structure_from_the_learned_potentials": {"cell_angstrom": [10.5, 10.5, 29.0], "elements": "Si O O O O Si O Si O O O O O O O O Si O O O O Si Si O Si Si Si Si O O O O O O O O O Si O O O Si Si O O O Si O Si Si Si Si O O Si O O O O O O O Si Si O O Si Si O Si O O O O O O O Hf O O O O O O Hf Hf Hf Hf Hf Hf Hf O O Hf Hf Hf Hf Hf Hf Hf Hf Hf Hf O O O O O Hf O O O Hf O O Hf O O O O O O O O O O O O O Hf O O Hf O O O O O Hf O O O O O Nd Dy O O O Nd O Nd O Dy O Dy Nd Dy O O O O O O", "tags": "00000110011001011111111110001000100000011011111001110100100101001111111022111212111212111222212111111221221221112122111222122212221122221112211211111111111111111111", "positions_angstrom": [[9.438, 1.567, 7.17], [3.667, 6.087, 7.33], [10.252, 8.343, 5.55], [7.912, 2.169, 7.323], [0.241, 3.894, 8.451], [3.033, 7.208, 13.148], [8.824, 9.841, 12.915], [0.986, 3.529, 7.078], [6.335, 0.138, 7.084], [6.508, 5.799, 11.554], [4.86, 0.041, 10.85], [3.45, 8.221, 8.853], [4.907, 9.695, 5.193], [1.321, 2.123, 10.665], [9.073, 8.654, 8.049], [1.932, 4.197, 12.231], [0.866, 5.392, 12.029], [7.547, 10.484, 10.558], [0.664, 5.579, 10.458], [4.964, 10.12, 13.46], [3.217, 8.656, 12.312], [6.122, 7.001, 10.518], [8.844, 9.84, 11.295], [1.51, 6.716, 12.748], [10.025, 4.884, 9.505], [6.342, 1.71, 7.44], [2.511, 9.424, 8.263], [1.383, 8.343, 5.753], [9.965, 5.224, 12.838], [2.467, 2.821, 7.2], [5.47, 8.047, 7.133], [5.261, 2.635, 6.624], [6.026, 6.864, 13.908], [9.355, 0.16, 6.389], [1.267, 4.969, 6.404], [10.402, 2.577, 6.314], [9.43, 6.233, 8.79], [3.481, 10.419, 5.604], [10.253, 1.352, 8.564], [1.767, 10.313, 9.396], [5.086, 6.424, 9.426], [2.72, 5.62, 6.083], [7.603, 2.505, 15.801], [8.958, 4.053, 10.35], [6.012, 1.685, 9.055], [5.642, 8.212, 11.472], [1.556, 2.636, 12.227], [7.583, 8.795, 5.804], [6.082, 9.27, 6.269], [6.19, 0.972, 10.514], [4.704, 9.422, 12.038], [8.837, 7.651, 9.27], [2.229, 6.995, 5.319], [10.197, 0.233, 10.972], [9.071, 9.065, 6.46], [2.196, 9.582, 5.034], [2.72, 1.715, 12.868], [1.453, 8.596, 7.359], [3.56, 4.339, 5.416], [7.273, 7.48, 9.534], [3.37, 10.364, 7.245], [6.849, 9.013, 15.114], [4.518, 7.212, 8.142], [3.714, 2.834, 6.103], [0.217, 2.398, 13.136], [4.032, 6.072, 12.541], [6.66, 7.409, 15.284], [5.564, 5.678, 12.925], [6.357, 2.056, 11.68], [0.64, 0.919, 9.824], [0.066, 5.556, 16.059], [3.457, 1.497, 5.174], [0.291, 9.826, 21.939], [3.796, 2.052, 22.147], [7.811, 7.318, 18.012], [10.363, 0.623, 15.155], [4.858, 0.833, 19.575], [7.294, 0.58, 23.528], [5.396, 3.527, 20.347], [7.29, 9.826, 21.941], [2.223, 3.738, 15.454], [2.371, 10.182, 15.347], [2.128, 3.338, 20.387], [5.542, 6.986, 23.959], [7.303, 3.752, 19.796], [3.794, 0.578, 23.527], [0.178, 1.065, 19.505], [6.749, 0.233, 20.009], [0.801, 7.362, 19.289], [2.042, 8.417, 22.424], [9.043, 3.17, 22.443], [9.041, 4.544, 23.913], [2.044, 1.73, 23.963], [8.72, 5.606, 17.192], [5.543, 8.416, 22.423], [8.787, 9.194, 18.275], [0.792, 9.456, 16.259], [8.401, 10.395, 14.944], [5.774, 7.76, 18.476], [3.758, 4.697, 19.804], [3.567, 9.817, 19.778], [7.292, 5.836, 23.538], [3.792, 5.837, 23.538], [5.536, 8.829, 20.322], [9.042, 6.985, 23.959], [5.541, 9.791, 23.89], [4.711, 0.925, 16.035], [2.04, 4.544, 23.912], [5.544, 3.168, 22.444], [9.209, 8.983, 16.259], [7.975, 1.085, 16.532], [8.763, 3.65, 15.991], [0.292, 5.836, 23.537], [7.282, 4.682, 18.148], [3.79, 4.576, 21.958], [0.293, 0.58, 23.527], [8.804, 0.245, 19.778], [5.525, 7.282, 16.444], [0.073, 10.336, 17.971], [0.291, 4.578, 21.957], [5.542, 4.545, 23.912], [7.293, 4.578, 21.957], [2.17, 8.336, 20.318], [0.293, 2.055, 22.148], [9.045, 9.789, 23.892], [2.041, 6.986, 23.957], [4.883, 6.257, 19.344], [3.793, 7.3, 22.142], [0.292, 7.299, 22.14], [9.043, 8.415, 22.424], [8.022, 6.522, 15.432], [9.199, 3.208, 20.358], [2.044, 3.169, 22.444], [9.044, 1.728, 23.965], [7.292, 7.299, 22.141], [7.294, 2.054, 22.149], [7.679, 1.871, 14.241], [2.023, 0.533, 19.703], [0.448, 4.168, 19.707], [5.545, 1.729, 23.966], [2.044, 9.791, 23.892], [1.933, 5.639, 19.248], [9.603, 8.234, 19.859], [3.788, 9.825, 21.939], [8.063, 3.511, 12.32], [4.371, 9.362, 15.679], [0.511, 8.567, 14.436], [3.772, 3.941, 17.977], [9.929, 5.69, 18.835], [4.86, 2.057, 14.013], [3.187, 7.354, 14.734], [2.6, 5.555, 16.519], [6.85, 9.67, 18.34], [0.33, 2.859, 15.5], [1.21, 7.832, 17.436], [5.06, 2.187, 17.748], [1.176, 10.343, 13.219], [9.978, 6.757, 14.4], [9.301, 8.378, 10.674], [0.334, 2.716, 18.328], [6.149, 3.1, 16.049], [4.109, 8.941, 18.0], [7.015, 2.016, 18.99], [5.878, 4.207, 13.422]]}, "structure_after_r2SCAN": {"cell_angstrom": [10.5, 10.5, 29.0], "elements": "Si O O O O Si O Si O O O O O O O O Si O O O O Si Si O Si Si Si Si O O O O O O O O O Si O O O Si Si O O O Si O Si Si Si Si O O Si O O O O O O O Si Si O O Si Si O Si O O O O O O O Hf O O O O O O Hf Hf Hf Hf Hf Hf Hf O O Hf Hf Hf Hf Hf Hf Hf Hf Hf Hf O O O O O Hf O O O Hf O O Hf O O O O O O O O O O O O O Hf O O Hf O O O O O Hf O O O O O Nd Dy O O O Nd O Nd O Dy O Dy Nd Dy O O O O O O", "tags": "00000110011001011111111110001000100000011011111001110100100101001111111022111212111212111222212111111221221221112122111222122212221122221112211211111111111111111111", "positions_angstrom": [[9.438, 1.567, 7.17], [3.667, 6.087, 7.33], [10.252, 8.343, 5.55], [7.912, 2.169, 7.323], [0.241, 3.894, 8.451], [3.153, 7.156, 13.111], [8.929, 9.767, 12.864], [0.986, 3.529, 7.078], [6.335, 0.138, 7.084], [6.619, 5.736, 11.462], [4.959, -0.037, 10.78], [3.45, 8.221, 8.853], [4.907, 9.695, 5.193], [1.454, 2.111, 10.563], [9.073, 8.654, 8.049], [2.181, 4.142, 12.058], [1.032, 5.267, 11.955], [7.641, 10.476, 10.511], [0.709, 5.545, 10.421], [5.207, 10.075, 13.386], [3.337, 8.638, 12.327], [6.176, 6.954, 10.463], [8.933, 9.833, 11.258], [1.66, 6.6, 12.686], [10.031, 4.885, 9.497], [6.342, 1.71, 7.44], [2.511, 9.424, 8.263], [1.383, 8.343, 5.753], [10.17, 5.02, 12.813], [2.467, 2.821, 7.2], [5.47, 8.047, 7.133], [5.261, 2.635, 6.624], [6.249, 6.794, 13.81], [9.355, 0.16, 6.389], [1.267, 4.969, 6.404], [10.402, 2.577, 6.314], [9.43, 6.233, 8.79], [3.481, 10.419, 5.604], [10.253, 1.352, 8.564], [1.777, 10.293, 9.393], [5.104, 6.4, 9.4], [2.72, 5.62, 6.083], [7.905, 2.464, 15.604], [8.965, 4.04, 10.315], [6.036, 1.68, 9.054], [5.732, 8.14, 11.454], [1.891, 2.565, 12.096], [7.583, 8.795, 5.804], [6.082, 9.27, 6.269], [6.264, 0.935, 10.489], [4.834, 9.377, 11.997], [8.858, 7.649, 9.258], [2.229, 6.995, 5.319], [10.278, 0.248, 10.975], [9.071, 9.065, 6.46], [2.196, 9.582, 5.034], [3.1, 1.63, 12.614], [1.453, 8.596, 7.359], [3.56, 4.339, 5.416], [7.291, 7.493, 9.478], [3.37, 10.364, 7.245], [7.105, 8.907, 15.055], [4.518, 7.212, 8.142], [3.714, 2.834, 6.103], [0.66, 2.242, 13.112], [4.176, 6.058, 12.47], [6.922, 7.298, 15.182], [5.692, 5.638, 12.847], [6.432, 2.0, 11.674], [0.681, 0.927, 9.798], [0.406, 5.486, 15.926], [3.457, 1.497, 5.174], [0.664, 9.722, 21.752], [4.169, 1.948, 21.96], [8.139, 7.205, 17.873], [10.632, 0.515, 15.033], [5.218, 0.742, 19.386], [7.667, 0.475, 23.341], [5.758, 3.427, 20.15], [7.663, 9.721, 21.754], [2.558, 3.633, 15.259], [2.661, 10.124, 15.154], [2.492, 3.252, 20.194], [5.915, 6.882, 23.772], [7.673, 3.645, 19.624], [4.167, 0.474, 23.339], [0.513, 0.974, 19.288], [7.111, 0.147, 19.826], [1.162, 7.252, 19.132], [2.415, 8.313, 22.236], [9.416, 3.066, 22.256], [9.414, 4.44, 23.725], [2.417, 1.625, 23.776], [9.046, 5.501, 17.048], [5.916, 8.312, 22.236], [9.14, 9.064, 18.133], [1.103, 9.346, 16.059], [8.656, 10.303, 14.854], [6.116, 7.667, 18.33], [4.128, 4.61, 19.616], [3.919, 9.744, 19.604], [7.665, 5.732, 23.351], [4.165, 5.732, 23.35], [5.893, 8.743, 20.15], [9.415, 6.881, 23.771], [5.914, 9.686, 23.703], [4.979, 0.853, 15.937], [2.413, 4.44, 23.725], [5.917, 3.064, 22.257], [9.515, 8.87, 16.103], [8.211, 1.049, 16.366], [9.073, 3.59, 15.836], [0.665, 5.731, 23.349], [7.61, 4.555, 17.972], [4.164, 4.472, 21.771], [0.666, 0.475, 23.339], [9.167, 0.129, 19.616], [5.798, 7.126, 16.338], [0.393, 10.243, 17.777], [0.664, 4.473, 21.77], [5.915, 4.44, 23.725], [7.666, 4.474, 21.77], [2.544, 8.224, 20.136], [0.666, 1.95, 21.961], [9.418, 9.685, 23.704], [2.414, 6.881, 23.77], [5.255, 6.177, 19.238], [4.166, 7.196, 21.954], [0.665, 7.195, 21.953], [9.416, 8.311, 22.236], [8.291, 6.415, 15.296], [9.582, 3.079, 20.168], [2.418, 3.064, 22.256], [9.417, 1.624, 23.778], [7.665, 7.195, 21.953], [7.668, 1.95, 21.962], [8.011, 1.85, 14.051], [2.348, 0.422, 19.516], [0.811, 4.063, 19.51], [5.918, 1.624, 23.778], [2.417, 9.687, 23.705], [2.294, 5.532, 19.009], [9.958, 8.116, 19.712], [4.161, 9.72, 21.751], [8.072, 3.535, 12.262], [4.665, 9.302, 15.568], [0.781, 8.504, 14.235], [4.157, 3.914, 17.776], [10.266, 5.587, 18.684], [5.078, 1.978, 13.913], [3.357, 7.235, 14.698], [2.886, 5.461, 16.383], [7.217, 9.568, 18.176], [0.653, 2.773, 15.375], [1.521, 7.746, 17.287], [5.431, 2.145, 17.581], [1.408, 10.374, 13.127], [10.256, 6.67, 14.28], [9.36, 8.365, 10.641], [0.697, 2.637, 18.101], [6.439, 3.042, 15.827], [4.454, 8.858, 17.845], [7.395, 1.918, 18.825], [5.984, 4.16, 13.334]]}, "notes_on_the_results": {"known_limit": "Where our DFT code holds a lanthanide's 4f shell in the core, it uses pslibrary's PAW files with an added f projector. That projector was set by agreement with VASP, so a repeat in VASP isn't wholly independent. "}, "run_times": ["melt and quench of 2 cells with the learned potential PET-MAD, 64 runs (164 atoms): 3,372 to 6,911 s each on 4 vCPUs (AMD EPYC).", "r²SCAN relaxation in our DFT code, 128 runs (164 atoms): 130 to 1,704 s each on 16 vCPUs (AMD EPYC, Intel Xeon).", "HSE06 single point in our DFT code, 4 runs (164 atoms): 450 to 790 s each on 16 vCPUs (AMD EPYC)."]}